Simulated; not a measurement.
{"formula": "CaZn4", "space_group": "Cmcm", "property": "orbital make-up of the electronic states", "method": {"name": "r²SCAN, with Löwdin's projections of the states", "program": "our DFT code", "known_error": "In our tests on 61 crystals, our DFT code and VASP agreed within 0.05 eV on a centre and 1 point on a share nine times in ten, but another choice of orbitals often changes a share by 10 to 60% of itself, and typically moves a centre by 0.1 eV, or by 0.3 for an early metal's d and 0.7 for a metal's p."}, "notes": ["Our DFT code projects the states on free atoms' orbitals, made orthogonal by Löwdin's method, and our own script averages over energy, so counts and shares are approximate.", "A shell's centre is the mean energy of the middle 80% of its filled states, over all its element's atoms, and its marks are the means around their 10% and 90% points. Its count includes its share of the bonds, so a formally empty shell has one too.", "In our tests against measurement (in arXiv:1505.05245 and arXiv:2007.11150), r²SCAN put the d states of Zn and Cd 1.6 to 3.2 eV too high.", "Energies are from the Fermi level, and states are counted down to −17 eV. A shell may have gaps between its marks, so its centre is a mean and needn't be a level. Weight in a distant band can pull a mark far out, and the centre too.", "Densities of states are of both spins, and are converged to about 5%, except beside narrow peaks and in dips. Those at the Fermi level are averaged over about 0.1 eV, so beside a steep edge they take in its tail.", "The empty d shell of Ca is projected on for the shares, and not for the counts.", "The d shell of Ca is wide enough to take in part of the neighbours' states, so its weight at the Fermi level can be too high."], "caution": "Some of these results are doubtful; see the notes after them.", "structure": {"cell": {"a": 6.232, "b": 10.108, "c": 5.891}, "sites": [["Ca", "4c", 0, 0.235, 0.25], ["Zn", "4c", 0, 0.6559, 0.25], ["Zn", "4c", 0, 0.8997, 0.25], ["Zn", "8e", 0.2879, 0, 0]], "relaxed_in": "r²SCAN", "starting_structure": "a calculated one from the Open Quantum Materials Database"}, "values": {"filled_shells": {"Zn 3d": {"electrons_per_atom": 10.0, "centre_eV": -7.46, "lower_mark_eV": -8.0, "upper_mark_eV": -6.9}}, "states_at_the_fermi_level_per_eV_per_atom": 0.49, "mean_states_per_eV_per_atom_in_ranges_from_the_fermi_level": {"−1.5 to 0 eV": 0.4, "−0.3 to 0 eV": 0.46, "0 to 0.3 eV": 0.44, "0 to 1.5 eV": 0.34}, "shares_at_the_fermi_level_percent": {"Ca 3d": 35, "Zn 3d": 1, "the rest": 63}, "states_at_the_fermi_level_per_eV_per_atom_of_its_element": {"Ca 3d": 0.86, "Zn 3d": 0.007}}, "ground_state": {"method": "r²SCAN", "program": "our DFT code", "energy_above_hull_meV_per_atom": 25, "magnetic_order": "none"}, "notes_on_the_results": {"notes": ["Within 1.5 eV of the Fermi level the density of states, per eV and atom and averaged over about 0.1 eV, is highest (0.49) at +0.05 eV. Within 1.5 eV of the Fermi level it is lowest (0.28) at +0.70 eV.", "The rest of the states lies in shells that aren't named, such as most elements' outer s, or in no orbital, as between the atoms. At the Fermi level it is so large that the named shells are a poor description. Most metals' empty p shells aren't projected on, so their neighbours' counts and shares take in part of that weight."]}, "run_times": {"this_property": ["Our DFT code, r²SCAN single point with density of states, 2 runs (10 atoms, 294 k-points, 1,859-point k-mesh for the density of states): 19 to 36 s each on 16 vCPUs.", "Of these, the runs added for the analysis of the shells (methods run: r²SCAN) used 9.6 vCPU-minutes.", "Of these, the runs added for the analysis of the Fermi level (methods run: r²SCAN) used 5.1 vCPU-minutes.", "A calculation may also rest on runs that weren't added for it."]}}